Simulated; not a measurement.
{"formula": "Hf3ZrPd12", "space_group": "P4/mmm", "property": "plasma frequency and Fermi velocity", "method": {"name": "r²SCAN", "program": "The DFT code and BoltzTraP2 26.3.1", "known_error": "In our tests on 28 metals, its plasma frequencies missed the measured ones by 13% in the median and were mostly too high, most of all in the magnets Fe and FeSn, at 1.7 and 2.6 times the measured."}, "notes": ["BoltzTraP2 interpolated the bands from 1309 irreducible k-points. The sums over the Fermi surface are at 300 K, without spin–orbit coupling. The plasma frequency is Drude's, unscreened. All electrons are taken to have one mean free path λ, which isn't calculated. Correlations that make electrons heavier are left out."], "structure": {"cell": {"a": 3.984, "c": 15.951}, "sites": [["Hf", "1a", 0, 0, 0], ["Hf", "2g", 0, 0, 0.2496], ["Zr", "1b", 0, 0, 0.5], ["Pd", "1c", 0.5, 0.5, 0], ["Pd", "1d", 0.5, 0.5, 0.5], ["Pd", "2h", 0.5, 0.5, 0.2494], ["Pd", "4i", 0, 0.5, 0.1247], ["Pd", "4i", 0, 0.5, 0.374]], "relaxed_in": "r²SCAN", "starting_structure": "a calculated one from the Alexandria database"}, "values": {"plasma_frequency_eV": 2.43, "rms_fermi_velocity_1e5_m_per_s": 4.51, "resistivity_times_mean_free_path_1e-16_ohm_m2": 52.1, "lowest_plasma_frequency_eV": 2.17, "highest_plasma_frequency_eV": 2.55, "resistivity_times_mean_free_path_along_best_axis_1e-16_ohm_m2": 45.8, "resistivity_times_mean_free_path_along_worst_axis_1e-16_ohm_m2": 71.8}, "ground_state": {"method": "r²SCAN", "program": "dft", "energy_above_hull_meV_per_atom": 19, "magnetic_order": "none"}, "notes_on_the_results": {"notes": ["The plasma frequency is 2.55 eV in the ab plane and 2.17 along c, with a root mean square of 2.43. On their own k-mesh, these sums have 0.18 states per eV and atom at the Fermi level.", "The resistivity times λ is 45.8 × 10⁻¹⁶ Ω m² in the ab plane and 71.8 along c, with a harmonic mean of 52.1."]}, "run_times": {"this_property": ["r²SCAN single point with band energies, 11 runs (16 atoms, 196 k-points): from 14 s (bands at 40 k-points) to 2.1 min (bands at 320 k-points) on 16 vCPUs, summing to 8.9 min.", "BoltzTraP2, band interpolation and Boltzmann transport, 5 runs (16 atoms, 10 bands): from 14 s (546 irreducible k-points) to 25 s (1,309 irreducible k-points) on 4 vCPUs (AMD EPYC), summing to 90 s.", "Together these used 2.5 vCPU-hours."]}}